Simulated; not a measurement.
{"formula": "C17H19IrOS", "space_group": "P-1", "property": "band gap", "method": {"name": "HSE06, without phonons or spin–orbit coupling, but for the values that name the coupling", "program": "dft", "known_error": ""}, "notes": ["If this gap lies between the filled and the empty d levels of Ir, excitations within that shell can absorb light far below it.", "The change that spin–orbit coupling makes to the gap is from HSE06 made self-consistent with it.", "Coordinates of k are in the reciprocal axes of the conventional cell."], "values": {"band_gap_eV": 2.94, "gap_type": "direct", "valence_top_at": "Γ", "conduction_bottom_at": "Γ", "least_direct_gap_eV": 2.94, "band_gap_with_spin_orbit_eV": 2.89, "least_direct_gap_with_spin_orbit_eV": 2.89}, "structure": {"cell": {"a": 8.724, "b": 9.242, "c": 10.257, "alpha": 67.29, "beta": 77.24, "gamma": 73.31}, "sites": [["Ir", "2i", 0.11, 0.3155, 0.1156], ["H", "2i", 0.0781, 0.6219, 0.5433], ["H", "2i", 0.0967, 0.0016, 0.0364], ["H", "2i", 0.1068, 0.8166, 0.4418], ["H", "2i", 0.1514, 0.8317, 0.1872], ["H", "2i", 0.15, 1.045, 0.6954], ["H", "2i", 0.1832, 0.8706, 0.8472], ["H", "2i", 0.2242, 0.6938, 0.5818], ["H", "2i", 0.1938, 0.3841, 0.4066], ["H", "2i", 0.2602, 0.8585, 0.6763], ["H", "2i", 0.3003, 0.9289, 0.0672], ["H", "2i", 0.2874, 0.189, 0.5094], ["H", "2i", 0.3327, 0.3754, 0.5933], ["H", "2i", 0.3392, 0.5859, 0.1715], ["H", "2i", 0.3866, 0.2896, 0.3422], ["H", "2i", 0.3948, 0.5956, 0.3952], ["H", "2i", 0.4582, 0.3816, 0.0381], ["H", "2i", 0.4833, 0.0155, 0.1195], ["H", "2i", 0.4934, 0.9382, 0.3039], ["H", "2i", 0.4867, 0.8625, 0.796], ["C", "2i", 0.0043, 0.8823, 0.7276], ["C", "2i", 0.0194, 0.204, 0.3517], ["C", "2i", 0.0814, 0.3662, 0.7942], ["C", "2i", 0.1042, 0.7274, 0.5496], ["C", "2i", 0.1511, 0.0566, 0.2025], ["C", "2i", 0.1768, 0.949, 0.119], ["C", "2i", 0.1583, 0.915, 0.7369], ["C", "2i", 0.1914, 0.1991, 0.331], ["C", "2i", 0.2456, 0.3617, 0.8092], ["C", "2i", 0.2722, 0.1013, 0.2461], ["C", "2i", 0.2693, 0.2695, 0.4003], ["C", "2i", 0.2772, 0.3575, 0.9398], ["C", "2i", 0.3634, 0.3755, 0.6901], ["C", "2i", 0.4294, 0.3786, 0.9417], ["C", "2i", 0.4498, 0.0466, 0.2159], ["C", "2i", 0.4554, 0.6023, 0.1775], ["C", "2i", 0.4867, 0.6068, 0.3036], ["O", "2i", 0.0367, 0.3582, 0.6935], ["S", "2i", 0.0642, 0.6021, 0.0556]], "relaxed_in": "r²SCAN+rVV10", "starting_structure": "a measured one from the Crystallography Open Database"}, "ground_state": {"method": "r²SCAN+rVV10", "program": "dft", "energy_above_hull_meV_per_atom": 151, "band_gap_eV": 2.06, "band_gap_with_spin_orbit_eV": 2.02, "magnetic_order": "none"}, "notes_on_the_results": {"notes": ["The conduction bands are as low at a point near k = (0.2, 0.12, 0.25), to within 0.01 eV."]}, "run_times": {"this_property": ["HSE06 single point with band energies, 2 runs (78 atoms): 37 s (8 k-points, bands at 1 k-point) and 71 s (12 k-points, bands at 7 k-points) on 32 vCPUs (Intel Xeon).", "HSE06+SOC single point with band energies (78 atoms, 8 k-points, bands at 1 k-point): 3.9 min on 32 vCPUs (Intel Xeon).", "Together these used 3.0 vCPU-hours."]}}